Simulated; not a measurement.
{"formula": "Ta2Fe5SiB2", "space_group": "P4/mbm", "property": "relaxed structure and formation energy", "method": {"name": "r²SCAN", "program": "dft", "known_error": "On alloys and other crystals with few anions or none in our tests, it missed measured formation enthalpies by 0.05 eV per atom and volumes by 1.5% on average. Its competing phases and elements may have used any of our builds. Put on one zero, their energies agreed within 0.13 meV per atom in nine of ten, but about one magnetic run in fifty ended in another state."}, "notes": ["A learned potential took the relaxation's first steps, and DFT finished it. No distortion of lower symmetry was looked for, except any that an order of spins or orbitals brings, so the crystal may be unstable against one.", "The values with spin–orbit coupling rest on a further run, with no atom moved. All the others leave it out.", "The hull is built from a list of measured and predicted phases of these elements, in the same method. Most of those were relaxed by a learned potential and then loosely by DFT, which in a few left the potential's cell as it was.", "In our tests the cohesive energies of 22 transition metals missed by 0.4 eV per atom on average, and a compound carries its elements' errors in proportion.", "The states at the Fermi level are averaged over about 0.1 eV.", "A label such as Fe1 counts that element's sites, in the structure's order.", "Our list of phases has no other structure of this formula, so none was compared.", "r²SCAN puts the magnetic metals Cr, Fe and Co too low in energy beside many of their compounds, so one that has been made can seem unstable, most of all where that element is among its competing phases. In our tests, the formation energies of CoSb, Co₂P, Zr₂Co, HfCo₂, FeGe, FeSi and Cr₃Si lay about 0.1 to 0.2 eV per atom above measured ones, but those of Pt's alloys with Cr or Fe (CrPt₃, FePt, FePt₃ and Fe₃Pt) lay about as far below."], "values": {"formation_energy_eV_per_atom": -0.353, "energy_above_hull_meV_per_atom": 96, "cohesive_energy_eV_per_atom": 5.98, "band_gap_eV": 0.0, "states_at_fermi_level_per_eV_per_atom": 0.29, "unenhanced_sommerfeld_coefficient_mJ_per_K2_per_mol_of_atoms": 0.69, "density_g_per_cm3": 10.95, "volume_Å3_per_atom": 10.47, "magnetic_order": "none", "formation_energy_with_spin_orbit_eV_per_atom": -0.355, "band_gap_with_spin_orbit_eV": 0.0, "states_at_fermi_level_with_spin_orbit_per_eV_per_atom": 0.3, "dimensions_of_bonding": 3, "is_polar": false, "nearest_neighbours_Å": {"Fe–B": 2.05, "Fe–Si": 2.4, "Ta–B": 2.44}, "neighbours": {"Ta": "3 B (1 at 2.44 and 2 at 2.60 Å), 10 Fe (2 at 2.57, 4 at 2.64 and 4 at 2.70 Å) and 2 Ta at 2.85 Å", "Fe1": "4 B at 2.06 Å, 6 Fe (4 at 2.51 and 2 at 2.85 Å) and 4 Ta at 2.57 Å", "Fe2": "2 B at 2.05 Å (88° apart), 2 Si at 2.40 Å, 6 Fe at 2.51 to 2.85 Å and 4 Ta (2 at 2.64 and 2 at 2.70 Å)", "Si": "8 Fe at 2.40 Å [cube]", "B": "6 Fe (4 at 2.05 and 2 at 2.06 Å) and 3 Ta (1 at 2.44 and 2 at 2.60 Å)"}, "shortest_distances_of_other_pairs_Å": {"Si–Si": 2.85, "Ta–Si": 3.16}, "lowest_mixture_of_other_formulas": [{"formula": "Ta2FeB2", "space_group": "P4/mbm", "share_of_atoms": 0.5, "formation_energy_eV_per_atom": -0.717}, {"formula": "Fe3Si", "space_group": "Pm-3n", "share_of_atoms": 0.286, "formation_energy_eV_per_atom": -0.217, "structure_is_from": "our own calculations"}, {"formula": "Fe13Si2", "space_group": "C2/m", "share_of_atoms": 0.214, "formation_energy_eV_per_atom": -0.133, "structure_is_by_analogy": true}], "energy_above_that_mixture_meV_per_atom": 96}, "structure": {"cell": {"a": 8.575, "c": 2.848}, "sites": [["Ta", "4g", 0.1764, 0.6764, 0], ["Fe", "2c", 0, 0.5, 0.5], ["Fe", "8j", 0.0673, 0.2146, 0.5], ["Si", "2a", 0, 0, 0], ["B", "4g", 0.3778, 0.8778, 0]], "relaxed_in": "r²SCAN", "before_relaxation": {"source": "a calculated one from the Alexandria database", "space_group": "P4/mbm", "cell": {"a": 8.624, "c": 2.88}, "sites": [["Ta", "4g", 0.1763, 0.6763, 0], ["Fe", "2c", 0, 0.5, 0.5], ["Fe", "8j", 0.067, 0.2146, 0.5], ["Si", "2a", 0, 0, 0], ["B", "4g", 0.3781, 0.8781, 0]]}}, "notes_on_the_results": {"notes": ["The formation energy is relative to bcc Ta, ferromagnetic bcc Fe, diamond Si and α-rhombohedral B.", "The Fe₃Si in the mixture lies 15 meV per atom below a measured form, which is in space group Fm-3m (COD 9015475).", "The relaxed crystal is itself among the listed phases, one from Alexandria.", "No lower state came from starting with parallel or opposed spins. The first, coarse run had moments, which died in the relaxation.", "It has no gap, as the valence and conduction bands overlap, by at least 0.44 eV.", "With spin–orbit coupling it has no gap, as the valence and conduction bands overlap by at least 0.43 eV. Without it there is none, as they overlap by at least 0.44 eV. The two overlaps come from different k-points, so a change in them needn't all be the coupling's."]}, "run_times": {"relaxation_and_ground_state": ["The learned potential PET-OMat, first guess at the structure, which DFT may not use (20 atoms): 8 s on 4 vCPUs (AMD EPYC).", "r²SCAN single point, 11 runs (20 atoms): from 11 s (144 k-points, light settings) to 75 s (144 k-points, spin-polarised, light settings) on 4 vCPUs (AMD EPYC), summing to 7.6 min.", "r²SCAN single point, 15 runs (spin-polarised, light settings): from 9 s (20 atoms, 126 k-points) to 48 s (40 atoms, 72 k-points) on 16 vCPUs (AMD EPYC), summing to 5.6 min.", "r²SCAN relaxation, 7 runs (20 atoms, 162 k-points): from 13 s (3 steps) to 72 s (spin-polarised, 11 steps) on 16 vCPUs (AMD EPYC), summing to 5.2 min.", "r²SCAN single point with band energies, 2 runs (20 atoms, 224 k-points): 18 s (bands at 133 k-points) and 24 s (bands at 375 k-points) on 16 vCPUs (AMD EPYC).", "r²SCAN single point with band energies (20 atoms, 224 k-points, bands at 13 k-points): 23 s on 4 vCPUs (AMD EPYC).", "r²SCAN single point with density of states (20 atoms, 108 k-points, 864-point k-mesh for the density of states): 13 s on 16 vCPUs (AMD EPYC).", "r²SCAN+SOC single point with density of states (20 atoms, 108 k-points, 864-point k-mesh for the density of states): 43 s on 16 vCPUs (AMD EPYC).", "r²SCAN+SOC single point with band energies (20 atoms, 108 k-points, bands at 13 k-points): 22 s on 16 vCPUs (AMD EPYC).", "Together these used 3.9 vCPU-hours."]}}